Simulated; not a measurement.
{"formula": "MnAlIrO6", "space_group": "P-31c", "property": "Bader charges", "method": {"name": "r²SCAN+U (U = 1.7 eV on Mn), with Bader's analysis of the density", "program": "our DFT code", "known_error": "In our tests on over 100 crystals, our DFT code's and VASP's mean charges of an element differed by 0.01 e in the median, and by about 0.3 e at most, in perchlorates, where our DFT code's match a calculation with all the electrons."}, "notes": ["A Bader charge is not an oxidation state: in a salt it's usually smaller, and in an alloy it also counts how the atoms share the space.", "Our own script averages the atoms' charges, and gives any maximum of the density on a bond between two like atoms of a non-metal or metalloid to those atoms.", "Electrons between the atoms, as in an electride, count as an atom's unless the density has a maximum there.", "The values leave out spin–orbit coupling.", "The remaining notes are on the crystal's structure and ground state.", "The magnetic orders were compared without spin–orbit coupling, which is strong on Ir, and can change which is lowest.", "r²SCAN+U can choose the wrong magnetic order, or give one to a crystal that really has none."], "caution": "The crystal's structure or ground state is in some doubt; see the notes after the results.", "values": {"mean_charges_e": {"Mn": 2.01, "Al": 2.59, "Ir": 2.1, "O": -1.12}, "mean_basin_volumes_Å3": {"Mn": 7.2, "Al": 3.1, "Ir": 10.8, "O": 10.8}}, "structure": {"cell": {"a": 4.855, "c": 8.414}, "sites": [["Mn", "2b", 0, 0, 0], ["Al", "2c", "1/3", "2/3", 0.25], ["Ir", "2d", "2/3", "1/3", 0.25], ["O", "12i", 0.0103, 0.3425, 0.1271]], "relaxed_in": "r²SCAN+U (U = 1.7 eV on Mn)", "starting_structure": "a calculated one from the Alexandria database"}, "ground_state": {"method": "r²SCAN+U", "program": "our DFT code", "energy_above_hull_meV_per_atom": 121, "magnetic_order": "ferrimagnetic"}, "notes_on_the_results": {"notes": ["The remaining notes are on the crystal's structure and ground state.", "The crystal comes out as a metal with its U, which suits insulators: a U favours moments, and an order of charges or orbitals that would open a gap can be missed."]}, "run_times": {"this_property": ["Our DFT code, r²SCAN+U single point with Bader charges (18 atoms, 600 k-points, spin-polarised): 30 s on 16 vCPUs (AMD EPYC)."]}}